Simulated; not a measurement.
{"formula": "Na6(PF6)F6", "space_group": "P-1", "property": "magnetic ordering temperature, exchange couplings and magnons", "method": {"name": "r²SCAN linear response, with a classical Monte Carlo", "program": "The DFT code and UppASD 6.0.2", "known_error": "Our tests had too few crystals with such spins to give its error."}, "notes": ["These values belong to the calculated collinear order, which may well not be the real one, and another order would have others.", "The spins are turned slightly, with all the electrons free to relax, and the energy is mapped on E = −Σ J e·e over pairs of unit vectors, so a positive J favours parallel spins.", "The response is on a k-mesh of 60 points, with 392 empty bands and a smearing of 0.05 eV.", "The Curie–Weiss temperature is much rougher than an ordering temperature, and can have the wrong sign where couplings compete.", "With the same couplings, quantum spins S would have mean-field and Curie–Weiss temperatures (S + 1)/S times as large as these classical ones.", "An element's sites are numbered as they come in the structure.", "The remaining notes are on the crystal's structure and ground state.", "Where the moments lie on non-metals, the gap in r²SCAN can be far narrower than a hybrid functional's.", "r²SCAN can choose the wrong magnetic order, or give one to a crystal that really has none."], "caution": "Some of these results are doubtful; see the notes after them.", "structure": {"cell": {"a": 6.263, "b": 6.381, "c": 6.851, "alpha": 98.48, "beta": 106.56, "gamma": 92.28}, "sites": [["Na", "2i", 0.1961, 0.5977, 0.3345], ["Na", "2i", 0.3398, 0.1426, 0.5754], ["Na", "2i", 0.3976, 0.6797, 0.8593], ["P", "1a", 0, 0, 0], ["F", "2i", 0.018, 0.2527, 0.0871], ["F", "2i", 0.0918, 0.9527, 0.2345], ["F", "2i", 0.1324, 0.4328, 0.5934], ["F", "2i", 0.2523, 0.0224, 0.9854], ["F", "2i", 0.4159, 0.8176, 0.5951], ["F", "2i", 0.4463, 0.6214, 0.1751]], "relaxed_in": "r²SCAN", "starting_structure": "a calculated one from the Alexandria database"}, "values": {"neel_temperature_K": null}, "ground_state": {"method": "r²SCAN", "program": "dft", "energy_above_hull_meV_per_atom": 62, "magnetic_order": "antiferromagnetic", "kind_of_order_is_decided_in_this_method": false}, "notes_on_the_results": {"notes": ["None of the figures below is given as a value, since its spins lie on molecules or small clusters, whose atoms turn together, and the model takes each atom for a spin of its own.", "In this calculation it is an insulator. Its spins are F3 0.50 μB, with what they induce around them.", "The chief couplings in meV, each with the first atom's number of such neighbours and how their spins lie: F3–F3 +262.6 (1 at 2.09 Å, parallel), +0.02 (1 at 6.05 Å, opposed).", "All of one atom's couplings add up to: F3 +263 meV. In such a sum each counts as positive where it favours this order. The model fades them out between 7 and 14 Å, and each sum is of the faded ones, though the chief couplings are given whole. In the model, parallel spins lie 0.02 meV per spin below this order, with the structure held.", "This order isn't quite stable in the model, but cooling it in UppASD finds nothing that is lower by a thousandth of its energy.", "In a classical Monte Carlo (UppASD) it is disordered even at a twenty-fifth of the 1020 K of mean field, so no ordering temperature or magnons are given. Its couplings of over a twentieth of the strongest join the spins only into small groups. The Curie–Weiss temperature is +1020 K for these classical spins.", "The remaining notes are on the crystal's structure and ground state.", "The crystal's relaxation began in space group R-3 with 19 atoms in the primitive cell, and didn't keep that symmetry.", "The magnetic order is undecided, since the lowest states are too close to rank with confidence.", "Against the structure on which the magnetic orders were first compared, the lowest one's relaxation strains the crystal by up to 10.9% and shifts atoms by up to 0.37 Å.", "Relaxed from the crystal's structure, a start with parallel spins ends as low or lower, so the magnetic order is in doubt."]}, "run_times": {"this_property": ["r²SCAN single point (38 atoms, 36 k-points, spin-polarised, light settings): 11 s on 16 vCPUs (Intel Xeon).", "r²SCAN single point with exchange couplings (38 atoms, 60 k-points, spin-polarised): 32 min on 16 vCPUs (Intel Xeon).", "UppASD, classical Heisenberg Monte Carlo temperature scan with the model's ground state and spin waves (4 spins and 188 couplings per cell, supercells of some thousands of spins): 10 s on 16 vCPUs (AMD EPYC).", "Together these used 8.7 vCPU-hours."]}}